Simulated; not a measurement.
{"formula": "SrPdO2", "space_group": "Cmme", "property": "electric field gradients and quadrupole couplings", "method": {"name": "r²SCAN", "program": "dft", "known_error": "In our tests on 74 crystals, 83 quadrupole couplings of various elements lay typically 10% from the measured ones, and within 25% four times in five, though small ones can be far off."}, "notes": ["The gradients are for atoms at rest. Vzz is the tensor's principal value of largest size. A coupling is the size of eQVzz/h, for the isotope's tabulated quadrupole moment Q (Stone, IAEA, INDC(NDS)-0833, 2021). A site's number counts its element's sites in the structure's order."], "caution": "Some of these results are doubtful; see the notes after them.", "structure": {"cell": {"a": 8.045, "b": 8.151, "c": 3.453}, "sites": [["Sr", "4c", 0, 0, 0], ["Pd", "4f", 0.25, 0.25, 0.5], ["O", "4b", 0.25, 0, 0.5], ["O", "4g", 0, 0.25, 0.4468]], "relaxed_in": "r²SCAN", "starting_structure": "a calculated one from the Alexandria database"}, "values": {"sites": {"Sr": {"Vzz_1e21_V_per_m2": -5.26, "asymmetry": 0.65, "isotope": "87Sr", "quadrupole_coupling_size_MHz": 38.8, "highest_NQR_line_MHz": 6.24}, "Pd": {"Vzz_1e21_V_per_m2": null}, "O1": {"Vzz_1e21_V_per_m2": 15.8, "asymmetry": 0.15, "Vzz_axis": "along b (towards a neighbouring Pd)", "isotope": "17O", "quadrupole_coupling_size_MHz": 9.75, "highest_NQR_line_MHz": 2.91}, "O2": {"Vzz_1e21_V_per_m2": 15.0, "asymmetry": 0.27, "Vzz_axis": "along a (towards a neighbouring Pd)", "isotope": "17O", "quadrupole_coupling_size_MHz": 9.28, "highest_NQR_line_MHz": 2.75}}}, "ground_state": {"method": "r²SCAN", "program": "dft", "energy_above_hull_meV_per_atom": 81, "magnetic_order": "none"}, "notes_on_the_results": {"notes": ["In 10²¹ V/m², Vzz comes out as −11.8 (asymmetry 0.06) at Pd. That isn't given as a value, since it's what is left of large parts that cancel, on which our codes have disagreed.", "By Löwdin's projections, O1's p orbital along the axis of Vzz holds 1.42 electrons, and the two across it 1.78 each on average; O2's p orbital along the axis of Vzz holds 1.43 electrons, and the two across it 1.77 each on average. These counts move charge from anions to cations, so they compare only between sites with like neighbours, and to about 0.03 electron. In our tests such counts followed large changes of a gradient, but not always those of about 10%.", "At Sr, a coarser mesh of k-points may change the gradient by up to a quarter, or by 0.04 × 10²¹ V/m² where it is small."]}, "run_times": {"this_property": ["r²SCAN single point with electric field gradients, 2 runs (8 atoms): 11 s (1,620 k-points) and 19 s (3,332 k-points) on 16 vCPUs (AMD EPYC).", "r²SCAN single point (8 atoms, 720 k-points): 14 s on 4 vCPUs (AMD EPYC).", "Together these used 8.9 vCPU-minutes."]}}